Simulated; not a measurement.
{"formula": "Ni3Se4O10Cl2", "space_group": "C2/m", "property": "phonon spectrum", "method": {"name": "harmonic phonons by finite displacements in r²SCAN+U", "program": "The DFT code for the forces and phonopy 4.13 for the interpolation, with our own scripts for the force constants and sums", "known_error": "In our tests of r²SCAN on magnetic insulators, mostly with a U, the highest optical frequency at Γ, without any longitudinal shift, was typically 1% from the measured one and at worst 35% (17 crystals), and the entropy, which lacks the spins' part, up to 22% too low (4)."}, "notes": ["The force constants are from frozen waves at 6 distinct wavevectors, on a superlattice that is at least 11 Å across. One further wave was calculated apart, and the interpolation doesn't use it.", "The LO–TO splitting is from Born charges and ε∞ found by perturbation theory with PBEsol+U, on the crystal as relaxed in PBEsol+U, with a U of 6.2 eV on Ni, so the longitudinal modes and the highest frequency are less sure than the rest.", "The optical frequencies at Γ are without the shift of the longitudinal modes.", "The sums over the modes are given whether or not the crystal survives to each temperature, and leave out anharmonicity, thermal expansion and the spins' part.", "The forces are those of its calculated ferrimagnetic order at 0 K.", "An instability between the calculated wavevectors could be missed, as could a weak one to a uniform strain.", "The Debye temperature is that of a Debye spectrum with the same mean frequency, and can lie far from the usual one, which rests on the sound waves.", "Wavevectors q are in the reciprocal axes of the conventional cell. After ≡ comes the shortest equivalent one.", "The remaining notes are on the crystal's structure and ground state.", "In our tests on oxides of divalent Mn or Ni, the gap in r²SCAN with a U was mostly too narrow, by up to 1.8 eV.", "r²SCAN+U can choose the wrong magnetic order, or give one to a crystal that really has none."], "caution": "Some of these results are doubtful; see the notes after them.", "values": {"has_imaginary_modes": false, "highest_frequency_cm-1": 908, "optical_frequencies_at_gamma_cm-1": [73, 79, 96, 100, 101, 109, 117, 121, 142, 144, 148, 149, 172, 179, 180, 182, 187, 195, 198, 207, 217, 219, 223, 240, 242, 246, 253, 262, 271, 287, 288, 293, 301, 319, 366, 368, 401, 412, 445, 468, 474, 478, 485, 496, 583, 603, 748, 760, 776, 777, 840, 850, 852, 868], "highest_longitudinal_frequency_at_gamma_cm-1": 905, "frequencies_at_zone_boundary_cm-1": {"q = (1, 0, 0) ≡ (0, 1, 0)": [29, 56, 56, 85, 86, 88, 98, 102, 107, 121, 121, 133, 136, 156, 161, 167, 178, 180, 183, 190, 191, 196, 205, 214, 215, 234, 240, 242, 251, 254, 258, 282, 284, 290, 304, 310, 313, 363, 369, 404, 411, 457, 459, 464, 486, 490, 501, 574, 616, 740, 765, 767, 812, 841, 848, 850, 908], "q = (0, 0, 1/2)": [37, 56, 75, 82, 95, 97, 106, 110, 111, 113, 129, 137, 142, 149, 151, 156, 157, 177, 181, 191, 199, 207, 208, 217, 219, 232, 238, 238, 240, 257, 267, 268, 278, 283, 294, 300, 316, 368, 395, 405, 413, 446, 463, 479, 483, 495, 497, 585, 659, 749, 759, 771, 772, 849, 850, 856, 862], "q = (1/2, 1/2, 1/2)": [41, 52, 79, 85, 89, 91, 95, 96, 104, 111, 123, 136, 145, 150, 153, 158, 167, 167, 176, 190, 199, 208, 210, 217, 224, 232, 240, 246, 250, 261, 265, 267, 277, 285, 295, 316, 320, 365, 367, 409, 413, 448, 460, 477, 484, 493, 495, 598, 608, 755, 757, 773, 781, 847, 847, 860, 866], "q = (1, 0, 1/2) ≡ (0, 1, 1/2)": [47, 62, 75, 80, 93, 98, 100, 110, 113, 129, 131, 138, 142, 148, 156, 157, 158, 180, 180, 193, 195, 198, 207, 212, 225, 228, 234, 236, 237, 263, 264, 277, 284, 287, 299, 299, 308, 372, 387, 401, 408, 451, 462, 474, 474, 494, 505, 600, 623, 741, 759, 782, 788, 846, 856, 857, 859], "q = (1/2, 1/2, 0)": [50, 57, 66, 68, 76, 99, 100, 113, 117, 120, 128, 130, 143, 157, 162, 165, 168, 170, 180, 190, 194, 195, 203, 209, 225, 230, 236, 242, 242, 261, 268, 271, 284, 294, 299, 300, 304, 382, 382, 402, 405, 448, 464, 476, 486, 488, 490, 611, 636, 759, 766, 773, 800, 843, 844, 868, 870]}, "dispersion_cm-1": {"(ζ, 0, 0)": {"ζ = 0": [0, 0, 0, 78, 79, 96, 100, 102, 109, 117, 121, 142, 144, 148, 149, 172, 179, 182, 183, 187, 195, 198, 209, 217, 219, 223, 242, 246, 250, 255, 262, 271, 287, 288, 294, 301, 319, 366, 387, 401, 412, 445, 468, 475, 478, 485, 496, 603, 660, 760, 776, 777, 795, 840, 851, 852, 868], "ζ = 1/2*": [51, 57, 70, 71, 81, 82, 105, 106, 114, 118, 133, 137, 148, 158, 161, 162, 164, 171, 177, 191, 196, 199, 204, 208, 220, 231, 236, 239, 245, 263, 264, 272, 287, 289, 296, 303, 306, 379, 386, 401, 406, 447, 464, 476, 485, 488, 491, 609, 640, 758, 766, 772, 804, 843, 844, 859, 876], "ζ = 1": [29, 56, 56, 85, 86, 88, 98, 102, 107, 121, 121, 133, 136, 156, 161, 167, 178, 180, 183, 190, 191, 196, 205, 214, 215, 234, 240, 242, 251, 254, 258, 282, 284, 290, 304, 310, 313, 363, 369, 404, 411, 457, 459, 464, 486, 490, 501, 574, 616, 740, 765, 767, 812, 841, 848, 850, 908]}, "(0, ζ, 0)": {"ζ = 0": [0, 0, 0, 73, 79, 96, 100, 101, 109, 117, 121, 142, 144, 148, 154, 172, 179, 181, 182, 187, 195, 200, 207, 217, 219, 230, 240, 242, 246, 253, 271, 286, 287, 288, 293, 306, 319, 366, 368, 401, 412, 453, 468, 474, 478, 485, 500, 583, 603, 748, 760, 776, 802, 840, 851, 852, 905], "ζ = 1/2*": [27, 30, 60, 68, 79, 87, 103, 105, 110, 112, 121, 137, 143, 157, 158, 164, 170, 181, 188, 193, 195, 200, 204, 212, 216, 235, 235, 243, 250, 253, 265, 284, 286, 288, 299, 308, 317, 366, 368, 402, 412, 455, 464, 467, 486, 486, 501, 578, 610, 743, 764, 770, 808, 840, 850, 851, 907], "ζ = 1": [29, 56, 56, 85, 86, 88, 98, 102, 107, 121, 121, 133, 136, 156, 161, 167, 178, 180, 183, 190, 191, 196, 205, 214, 215, 234, 240, 242, 251, 254, 258, 282, 284, 290, 304, 310, 313, 363, 369, 404, 411, 457, 459, 464, 486, 490, 501, 574, 616, 740, 765, 767, 812, 841, 848, 850, 908]}, "(0, 0, ζ)": {"ζ = 0": [0, 0, 0, 79, 79, 96, 100, 102, 109, 117, 121, 142, 144, 148, 149, 174, 179, 182, 187, 187, 195, 198, 209, 217, 219, 223, 240, 242, 246, 256, 262, 273, 287, 288, 294, 301, 319, 366, 401, 401, 412, 445, 468, 478, 485, 485, 496, 603, 655, 748, 760, 776, 777, 840, 852, 857, 868], "ζ = 1/4*": [37, 41, 61, 63, 85, 100, 105, 105, 110, 117, 129, 134, 138, 151, 152, 164, 165, 183, 183, 187, 197, 205, 209, 217, 222, 231, 232, 241, 242, 259, 260, 276, 283, 283, 294, 301, 318, 367, 398, 402, 413, 446, 465, 478, 482, 493, 496, 595, 657, 748, 759, 774, 775, 843, 850, 860, 864], "ζ = 1/2": [37, 56, 75, 82, 95, 97, 106, 110, 111, 113, 129, 137, 142, 149, 151, 156, 157, 177, 181, 191, 199, 207, 208, 217, 219, 232, 238, 238, 240, 257, 267, 268, 278, 283, 294, 300, 316, 368, 395, 405, 413, 446, 463, 479, 483, 495, 497, 585, 659, 749, 759, 771, 772, 849, 850, 856, 862]}}, "density_of_states": {"bin_width_cm-1": 50, "percent_of_modes": [2, 9, 13, 14, 13, 11, 3, 4, 5, 9, 0, 1, 2, 0, 1, 6, 3, 4, 0]}, "mean_frequency_cm-1": 331, "mean_frequency_by_element_cm-1": {"Ni": 197, "Se": 250, "Cl": 201, "O": 429}, "debye_temperature_of_the_mean_frequency_K": 635, "widest_gap_cm-1": 69, "branch_groups": [{"branches": 37, "range_cm-1": [0, 323], "kinetic_energy_percent": {"O": 36, "Se": 25, "Ni": 23, "Cl": 16}}, {"branches": 4, "range_cm-1": [361, 415], "kinetic_energy_percent": {"O": 77, "Se": 16}}, {"branches": 6, "range_cm-1": [445, 505], "kinetic_energy_percent": {"O": 86, "Se": 12}}, {"branches": 2, "range_cm-1": [574, 689], "kinetic_energy_percent": {"O": 88, "Se": 12}}, {"branches": 4, "range_cm-1": [740, 812], "kinetic_energy_percent": {"O": 83, "Se": 17}}, {"branches": 4, "range_cm-1": [840, 908], "kinetic_energy_percent": {"O": 88, "Se": 12}}], "zero_point_energy_meV_per_atom": 61.5, "vibrational_free_energy_meV_per_atom": {"50 K": 61, "100 K": 59, "200 K": 47, "298 K": 27, "600 K": -72, "1000 K": -258}, "vibrational_entropy_J_per_K_mol_atoms": {"50 K": 2.2, "100 K": 6.9, "200 K": 16.0, "298 K": 23.3, "600 K": 38.4, "1000 K": 50.6}, "isochoric_heat_capacity_J_per_K_mol_atoms": {"50 K": 4.1, "100 K": 9.9, "200 K": 16.4, "298 K": 19.6, "600 K": 23.2, "1000 K": 24.3}, "isochoric_specific_heat_at_298_K_J_per_g_K": 0.516, "mean_on_site_force_constant_N_per_m": {"Ni": 157, "Se": 521, "Cl": 92, "O": 234}, "rms_displacement_along_one_axis_at_298_K_Å": null, "rms_displacement_along_one_axis_at_0_K_Å": null, "rms_displacement_by_axis_at_298_K_Å": null}, "structure": {"cell": {"a": 7.263, "b": 13.847, "c": 5.771, "beta": 106.79}, "sites": [["Ni", "2a", 0, 0, 0], ["Ni", "4h", 0, 0.1272, 0.5], ["Se", "8j", 0.1517, 0.338, 0.7769], ["Cl", "4i", 0.2031, 0, 0.7438], ["O", "4h", 0, 0.3879, 0.5], ["O", "8j", 0.1405, 0.1095, 0.2345], ["O", "8j", 0.1854, 0.2236, 0.7109]], "relaxed_in": "r²SCAN+U (U = 2.4 eV on Ni)", "starting_structure": "a calculated one from the Materials Project"}, "ground_state": {"method": "r²SCAN+U", "program": "dft", "energy_above_hull_meV_per_atom": 0, "magnetic_order": "ferrimagnetic"}, "notes_on_the_results": {"notes": ["No mode is imaginary at the wavevectors that were calculated. Between them the interpolation dips to 23i cm⁻¹ in a few modes, which is probably its own error. Calculated directly at q = (1/2, 0, 1/4), where it gave 22i, the lowest mode is 39 cm⁻¹. At its other dips, calculated directly, the lowest mode is 34 cm⁻¹ at q = (1/2, 1/6, −1/3).", "The zone's boundary is listed only where a wave doubles the cell. The softest mode there has 66% of its kinetic energy on Se and 25% on O.", "The displacements are unsettled and may be far off, and the sums at 50 to 200 K are less sure than the rest, since they rest on the longest waves, which the interpolation makes too soft.", "The dispersion's lines are in the reciprocal axes of the conventional cell, and run from Γ up to the wave that doubles the primitive cell. A point with * is interpolated, which is least sure for the lowest branches, and can make a real mode imaginary. At ζ = 0 the longitudinal modes have their shift for that direction. Here the interpolation may well make the lowest modes too soft."]}, "run_times": {"this_property": ["r²SCAN+U single point, 3 runs (19 atoms, 48 k-points, spin-polarised): 35 to 43 s each on 4 vCPUs (AMD EPYC), summing to 1.9 min.", "r²SCAN+U single point, 185 runs (spin-polarised): from 17 s (19 atoms, 48 k-points) to 3.4 min (114 atoms, 8 k-points) on 16 vCPUs, summing to 3.1 h.", "PBEsol+U single point (19 atoms, 36 k-points, spin-polarised): 18 s on 4 vCPUs (AMD EPYC).", "PBEsol+U single point (19 atoms, 150 k-points, spin-polarised): 20 s on 16 vCPUs (AMD EPYC).", "PBEsol+U relaxation (19 atoms, 36 k-points, spin-polarised, 7 steps): 15 s on 16 vCPUs (AMD EPYC).", "PBEsol+U single point with band energies, 3 runs (19 atoms, 150 k-points, spin-polarised): from 19 s (bands at 45 k-points) to 25 s (bands at 44 k-points) on 16 vCPUs (AMD EPYC), summing to 67 s.", "PBEsol+U DFPT permittivity and Born charges with their ground state (19 atoms, 36 k-points, further k-points of its own for the field's response, spin-polarised): 69 s on 16 vCPUs (AMD EPYC).", "phonopy, phonon spectrum and thermal properties from given force constants (19 atoms): 8 s on 4 vCPUs (AMD EPYC).", "phonopy, phonon density of states from given force constants (19 atoms): 4 s on 4 vCPUs (AMD EPYC).", "phonopy, phonon dispersion from given force constants (19 atoms): 1 s on 4 vCPUs (AMD EPYC).", "Together these used 51 vCPU-hours."]}}